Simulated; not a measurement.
{"film": "NiSi", "face": "NiSi(111)", "precursor": "Ni(Me-amd)2", "co_reactants": ["SiH2Cl2"], "abbreviations": {"HMe-amd": "N,N'-dimethylacetamidine, C4H10N2", "Me-amd": "N,N'-dimethylacetamidinate, C4H9N2"}, "about": "A calculated cycle of thermal atomic layer deposition (ALD), in growth on one face of the film itself, so it says nothing of nucleation on another material. Its values are calculated, and use a measurement only where they say so. The precursor and the process may never have been tried, and volatility wasn't calculated. * marks an adsorbed species, (g) a gas and (s) a solid. Formulas show which atoms are joined, and no multiple bonds.", "caveat": "In rev-vdW-DF2's tests of this slab with Cl, CO and an adatom, a finer k-mesh than the energies' moved an energy of adsorption by up to 0.01 eV (0.8%), a wider cell (where the site was the same) by 0.009 eV (0.7%), and more held layers by 0.03 eV (2.3%), where the percentages are of those energies' mean size.", "series": ["Thermal ALD on NiSi(111) with SiH2Cl2, in which the metal's precursor changes", "Thermal ALD on NiSi(111) from Ni(Me-amd)2, in which the co-reactant changes", "Thermal ALD from Ni(Me-amd)2 and SiH2Cl2, in which the film or its face changes"], "conditions": "Ni(Me-amd)2 at 10 Pa for 2 s, then SiH2Cl2 at 100 Pa for 10 s, each followed by 5 s in vacuum.", "method": {"slab": "The slab was cut from the crystal at rev-vdW-DF2's lattice (a = 5.156, b = 3.364, c = 5.600 Å), and is 8.2 Å thick, with its lowest 57% of atoms held and Ni and Si outermost. In rev-vdW-DF2 it had the lowest surface energy, by only 1 to 3%, of 39 endings of 9 low-index faces that aren't polar, each in its smallest cell, at chemical potentials midway between those of the film's equilibria with its two neighbouring solids.", "dft": "Plane-wave PAW DFT in our DFT code. Each adsorbed fragment and each step was calculated alone on a slab about 11 to 14 Å wide. Learned potentials proposed poses and paths, and rev-vdW-DF2 gave the structures and the adsorbates' harmonic vibrations. r²SCAN+rVV10, optB88-vdW and RPBE are single points on those. optB88-vdW is close kin to rev-vdW-DF2, so their agreement shows little. RPBE has no dispersion, and can leave a molecule unbound on those structures, which acts as a false barrier to its landing, so its kinetics means little for bulky precursors.", "network": "The steps were listed by rule: the loss of each ligand, the scissions of small fragments, chosen transfers of H and of ligands, and the ways to volatile products. A step outside that list may be faster. A metal complex or silane that any of our cycles doses is taken only in the pose in which it lands, even where a step makes it on the face. Some have a form that is lower by 0.2 to about 2 eV, so such a step can be far too slow. A larger ligand breaks down only by the one or two routes that a rough search with the learned potential PET-MAD found easiest, and takes H in one order. That choice matters: for one Ru precursor, adding other cycles' carbon fragments cut the growth 7 to 600 times, and the precursor's own deposition thousands of times.", "rates": "Harmonic transition-state theory, on the adsorbates' own modes less a saddle's lowest, with those under 50 cm⁻¹ raised to that, and ideal gases with their full entropy. There's no tunnelling, and equivalent paths count once. Diffusion and a molecule's landing in its adsorbed state are assumed to have no barrier. An atom joins or leaves a solid, with no barrier, as a bare adatom. On a flat face a lone one usually lies well above the solid, so the last ligand may leave more easily at a real step or island. A metal atom can also do so with one of the face's O, as at a kink, and in a further run with one halogen. Either can give etching, which may or may not be real. Where DFT's layers of a compound film's own elements, or of Al or Zn, gather into islands, atoms also pass straight between those and the solids, which can speed etching as well as growth, though a step's values are a lone adatom's. Other atoms first have to leave theirs.", "simulation": "Our own mean-field rate equations, with 15 sites a nm² and nothing fitted to measurements, ran from the clean face for up to 100 cycles. Residues can go on building up for thousands, so even a growth that isn't marked as still changing may later fall, or stop. By-products never return, one with a metal, Si or B but no C or H leaves no faster than its vapour pressure in that functional allows (where it isn't also a reactant, and the calculated solids and 100 Pa of O2 can make it up; RPBE's is often many powers of ten above the others', and can give false etching), and the face keeps its structure. In a cycle, residues stay on top and block the face, and a solid that their chemical potentials favour is only noted. The precursor was also run by itself, on the steps that all its cycles on this face share, and once more with its metal's carbides, nitrides, oxides and phosphides free to grow and one atomic layer of the film within reach. Any carbon of its own can also become graphite, with no barrier, in a third such run, and in no other. In those three its own O, and its N except on a nitride, are crowded as its other fragments are. No other solid has a surface of its own, so the model can miss the growth of an oxide that ends a real window. The cycles ended sooner only where they repeated exactly, or were very slow to integrate. Any others are marked as still changing if their deposit varied by over 5% plus 0.005 atoms a nm² in the last 30, unless they swing. A swing's mean can depend on the time steps. The metal and each calculated compound of the film's two elements can grow, with no barrier to nucleation or to mixing, though a bare metal atom reaches a compound only through its pure solid, and one atomic layer of the earlier film can react in each cycle, or in the whole of a reactant's run by itself. Many windows rest on that depth. Si or B that nothing takes up stays adsorbed, so its dose limits itself by assumption. Bare foreign adatoms that are under 1e-20 a site name no solid, unless the face also holds islands of them, or bare carbon chains.", "crowding": "A fragment's binding weakens as in DFT's layers of it, or of one with the same two or more atoms other than H, and steeply beyond the densest, which a small cell can make too sharp for a large ligand. Any other, and NH3, is raised by the layer's spreading pressure times its van der Waals footprint, and if it's volatile by at most its binding. Any attraction in DFT's layers is left out, unless single atoms gather into islands. A gas with a calculated vapour pressure counts as volatile above 1e-4 Pa, a sharp switch that can itself start or stop the growth. Only this cycle's own layers lend their curves, so another cycle on this face may crowd the same fragment differently. A molecule that may lie on top of the layer takes almost no room, so one that evaporates slowly can pile up past a layer. A metal complex's saddle is raised as its reactants are, and any other by the mean of its two sides. There are no hydrogen bonds between unlike species, so NH3 and H2O are hindered too much. In 5678 of our rev-vdW-DF2 calculations of a fragment or a saddle in a layer of another, made after this rule was chosen, the mean rise was 0.52 eV, and 0.80 eV by this rule, whose mean error was 0.50 eV (77% of the rises' mean size). 40% of those layers were of O, CO, Cl or F, and 75% on pure metals. A full layer can jam, since a step's products need their whole size in it, which can give a false lack of growth. Growth can be very sensitive to those sizes: making one residue 7% smaller cut one cycle's a hundredfold, and giving fragments that differ only in H their own sizes, in place of one, moved some onsets by over 200 K, in several functionals alike. The model also assumes that H crowds only H, that bare metal atoms crowd only each other, that a co-reactant's own O, N, halogen, Si, B, Al or Zn species crowd only each other (but for O beside a halide or oxide precursor), and that all the rest crowd each other. In DFT's layers those groups do crowd each other. The assumption stands in for a real layer's defects and for reactions on top of it, so the groups' amounts can add up to more than a real face holds. One further run has a single group. Where a layer was calculated in two cells, and its lone fragment binds more strongly in the wider one than in the narrower, that gain counts as part of the crowding here, also for the fragments that take its curve, and so isn't in the printed steps."}, "checks_against_measurements": ["This model missed our pass mark against published processes (70% of each outcome right, and temperatures within 50 K, better than guessing their median and 75% in order). So did an earlier version, whose cases guided its changes. It ran at its own doses, on flat faces, and is fitted to no case, but wasn't built blind to any. Growth counted, self-limited or not, at any temperature that the paper tried, unless one foreign solid stayed favoured. The figures are rev-vdW-DF2's. Its new cases are too few for a pass. Of 6 processes that grew the metal, it grew it in 3, but all of those are just old cases with one more dose. In 6 that grew an oxide or a nitride, it grew no metal, but nothing else either. For 7 precursors, its temperatures of decomposition were a mean 219 K from the published ones (42% of the absolute temperature; +162 K with its sign), or 120 K (23%; +40 K) if their carbon can become graphite, against 85 K for guessing their median. Many of the published ones are only upper bounds, and one is disputed. On the old cases, which are no test of the changes, it grew the metal in 19 of the 24 that did (RPBE in 4, and rev-vdW-DF2 in 2 if every adsorbate crowds every other), and wrongly in 3 of the 11 that didn't. It was off by 78 K (16%; +58 K) in 18 lowest reported temperatures of growth, against 47 K for guessing, and by 267 K (50%; +255 K) in 8 of decomposition, or 126 K (24%; +37 K) with graphite, against 86 K. Temperatures outside 50 to 650 °C count as those ends, and without graphite 9 of the 15 precursors didn't decompose below 650 °C. Most of the processes that grew the metal burn the ligands of Ru, Rh or Ir, and none confirms the model's growth from a chloride, or of a silicide or an aluminide.", "Against the tabulated enthalpies of 26 whole reactions of 12 precursors (halides, carbonyls and RuO₄), for each molecule of precursor, the mean absolute error was 1.57 eV (47% of the mean size) in rev-vdW-DF2, 1.59 (47%) in r²SCAN+rVV10, 1.94 (57%) in optB88-vdW and 1.76 (52%) in RPBE. Every one was too far uphill in every method, so the methods' spread doesn't show this error. VASP repeated three of them in all but RPBE, and was a further 0.05 to 0.36 eV uphill (2% to 13% of the error). In rev-vdW-DF2, 93 differences between them of over 0.3 eV (5.1 on average) were 15% off, and 95% had the right sign. So rev-vdW-DF2 missed our pass mark (0.5 eV and 15%). For 3 that burn two precursors' ligands, the mean absolute error was 5.53 eV (8.9% of the mean size) in rev-vdW-DF2, 4.46 (7.1%) in r²SCAN+rVV10, 5.67 (9.1%) in optB88-vdW and 4.88 (7.8%) in RPBE. So rev-vdW-DF2 missed our pass mark (the same).", "Against 15 barriers of small molecules on Ru, Rh, Ir and NiAl, derived from measurements (three are those of functionals that match molecular beams, one of them RPBE), the mean absolute error was 0.41 eV (46% of the mean size) in rev-vdW-DF2, 0.50 (55%) in r²SCAN+rVV10, 0.35 (39%) in optB88-vdW and 0.16 (18%) in RPBE. On average rev-vdW-DF2 put the 7 from the gas 0.56 eV (77%) too low, the 5 splittings on the surface 0.29 eV (31%) too low and the 3 recombinations 0.28 eV (22%) too high. In rev-vdW-DF2, 29 differences between them of over 0.2 eV (0.87 on average) were 58% off, and 86% had the right sign. So rev-vdW-DF2 missed our pass mark (0.2 eV and 25%, with differences under 50% off and 85% right in sign). RPBE met it. Trends between faces are barely tested. No measured case had a halogen, a precursor or a large ligand, or was on Mo or a silicide.", "Against 9 binding energies of H, O and small molecules on Ru, Rh and Ir, derived from measurements, the mean absolute error was 0.33 eV (29% of the mean size) in rev-vdW-DF2, 0.49 (43%) in r²SCAN+rVV10, 0.33 (29%) in optB88-vdW and 0.29 (25%) in RPBE. In rev-vdW-DF2, all of them were too strong. RPBE's error is mostly that of NH₃ and two alkanes, which it binds too weakly or not at all. In rev-vdW-DF2, 7 differences between them of over 0.2 eV (0.61 on average) were 25% off, and 100% had the right sign. So rev-vdW-DF2 missed our pass mark (0.2 eV and 25%, with differences under 50% off and 85% right in sign). Trends between faces are barely tested. No measured case had a halogen, a precursor or a large ligand, or was on Mo or a compound."], "this_network": {"fragments": 84, "steps": {"with a saddle": 122, "with no saddle on their lowest proposed path": 2, "with an estimated top": 1, "dropped, since a fragment of theirs falls apart by itself": 1}, "layers": 18}, "how_steps_are_given": "Each functional's list is the reaction energy and the barrier (electronic, in eV), and log10 of the rate constant per second at 200, 300 and 400 °C. All are for the bare face, and count from reactants that lie apart, so crowding changes them. A rate is the constant times each reactant's coverage, and a landing's is for one site at its dose's pressure. The bonds and the prefactor are rev-vdW-DF2's, and the prefactor goes with the electronic barrier at 300 °C. The lists of fastest steps rank only scissions, chosen transfers and desorption, and not additions or most other reverse steps, which may be faster.", "cycle": {"simulation": "rev-vdW-DF2's at 150 °C", "outcome": "unlimited growth, off the film's composition, with solid C favoured", "its last cycle's balance for each Ni atom, to two figures, without traces but with side reactions, which an endless supply of gas can make huge": "Ni(Me-amd)2(g) → Ni(s) + 2 CH3NC(CH3)NCH2(g) + H2(g)", "doubt": "For its gases to leave at 150 °C, the model's crowding has to weaken their binding: CH3NC(CH3)NCH2's by at least 1.4 eV. On a real face they may stay, or react in another way.", "route": "One closed route along that cycle's net flows, for one unit of Ni. Others run beside it, so its net reaction needn't be the balance. On balance this route takes up no SiH2Cl2.", "net": {"reaction": "Ni(Me-amd)2(g) → Ni(s) + 2 CH3NC(CH3)NCH2(g) + H2(g)", "electronic energy, and free energy at 200, 300 and 400 °C with each gas at 1 bar, in eV": {"rev-vdW-DF2": [1.84, 0.12, -0.17, -0.46], "r²SCAN+rVV10": [2.14, 0.43, 0.13, -0.16], "optB88-vdW": [1.84, 0.13, -0.17, -0.46], "RPBE": [1.48, -0.24, -0.53, -0.83]}, "agreement": "The functionals disagree on the sign at 300 °C, where they differ by up to 0.66 eV, or 264% of its mean size.", "by_other_methods": {"about": "Enthalpy at 298 K, partly from measurement. The gases and the solid's free atoms are in each method, in Gaussians, with rev-vdW-DF2's vibrations. The atoms condense by their elements' measured enthalpies of sublimation (CRC Handbook, 2000), and a compound forms from its elements in rev-vdW-DF2. It has no spin–orbit coupling, whose lowering of a heavy atom would put deposition further downhill. No rate or simulation uses it. Against the tabulated enthalpies of 12 reductions of gaseous halides and oxides by H₂, the mean absolute error was 0.46 eV (20% of the mean size) in ωB97M-V, 0.55 (23%) in ωB97M(2) and 0.35 (15%) in CCSD(T). So ωB97M-V missed our pass mark (0.5 eV and 15%). On the 26 reactions by which the slabs' methods were checked, the mean absolute error was 0.72 eV (21% of the mean size) in ωB97M-V, 0.85 (25%) in ωB97M(2) and 0.32 (9.4%) in CCSD(T). On the 3 that burn ligands, the mean absolute error was 1.68 eV (2.7% of the mean size) in ωB97M-V, 1.68 (2.7%) in ωB97M(2) and 0.32 (2.1%) in CCSD(T) (on the 1 that gave a value). No scored case had Rh or Ir. The double hybrid ωB97M(2) can break down on Ni and Co complexes: it gives 4.0 eV for Ni(CO)4 → Ni + 4 CO, over twice CCSD(T)'s 1.9. No scored case had Co.", "enthalpy_at_25_°C_eV": {"CCSD(T)": 1.85, "ωB97M-V": 1.36, "ωB97M(2)": 2.3}}}, "doses": [{"dose": "Ni(Me-amd)2", "sum": "Ni(Me-amd)2(g) → Ni(s) + 2 CH3NC(CH3)NCH2(g) + H2(g)", "steps": [{"step": "Ni(Me-amd)2(g) → Ni(Me-amd)2*", "rev-vdW-DF2": [-4.87, 0.0, 3.7, 3.7, 3.7], "r²SCAN+rVV10": [-5.34, 0.0, 3.7, 3.7, 3.7], "optB88-vdW": [-4.96, 0.0, 3.7, 3.7, 3.7], "RPBE": [-2.36, 0.0, 3.7, 3.7, 3.7]}, {"step": "Ni(Me-amd)2* → Ni(Me-amd)* + Me-amd*", "rev-vdW-DF2": [-1.25, 0.2, 10.7, 11.1, 11.3], "r²SCAN+rVV10": [-1.33, 0.25, 10.2, 10.7, 11.0], "optB88-vdW": [-1.16, 0.21, 10.6, 11.0, 11.3], "RPBE": [-1.64, 0.15, 11.2, 11.5, 11.7], "bonds_at_the_saddle": "Ni–N 2.19 Å", "log10_prefactor": 12.9}, {"step": "Ni(Me-amd)* → Ni(CH3NC(CH3)NCH2)* + H*", "times": "2", "rev-vdW-DF2": [-0.38, 1.35, 0.0, 2.3, 3.9], "r²SCAN+rVV10": [-0.54, 1.31, 0.5, 2.7, 4.2], "optB88-vdW": [-0.41, 1.43, -0.8, 1.6, 3.3], "RPBE": [-0.27, 1.48, -1.4, 1.1, 2.9], "bonds_at_the_saddle": "C–H 1.69 Å", "log10_prefactor": 14.1}, {"step": "Ni(CH3NC(CH3)NCH2)* → Ni* + CH3NC(CH3)NCH2*", "times": "2", "rev-vdW-DF2": [0.2, 0.81, 3.2, 4.7, 5.7], "r²SCAN+rVV10": [0.24, 0.83, 3.0, 4.6, 5.6], "optB88-vdW": [0.23, 0.88, 2.5, 4.1, 5.3], "RPBE": [0.39, 1.14, -0.3, 1.8, 3.3], "bonds_at_the_saddle": "Ni–N 3.02 Å", "log10_prefactor": 11.8}, {"step": "Ni* + Me-amd* → Ni(Me-amd)*", "rev-vdW-DF2": [0.07, 0.7, 5.7, 7.0, 7.9], "r²SCAN+rVV10": [0.13, 0.78, 4.8, 6.2, 7.2], "optB88-vdW": [0.06, 0.68, 5.9, 7.1, 8.0], "RPBE": [-0.15, 0.57, 7.1, 8.1, 8.8], "bonds_at_the_saddle": "Ni–N 2.04 Å", "log10_prefactor": 13.1}, {"step": "CH3NC(CH3)NCH2* → CH3NC(CH3)NCH2(g)", "times": "2", "rev-vdW-DF2": [3.27, 3.27, -13.8, -8.0, -3.9], "r²SCAN+rVV10": [3.65, 3.65, -17.9, -11.3, -6.7], "optB88-vdW": [3.28, 3.28, -14.0, -8.1, -4.0], "RPBE": [1.87, 1.87, 1.1, 4.3, 6.6], "log10_prefactor": 20.7}, {"step": "2 H* → H2*", "rev-vdW-DF2": [1.15, 1.33, -0.4, 2.0, 3.7], "r²SCAN+rVV10": [1.43, 1.52, -2.3, 0.4, 2.3], "optB88-vdW": [1.15, 1.39, -1.0, 1.5, 3.2], "RPBE": [1.08, 1.35, -0.6, 1.8, 3.5], "bonds_at_the_saddle": "H–H 0.88 Å", "log10_prefactor": 13.7}, {"step": "H2* → H2(g)", "rev-vdW-DF2": [0.07, 0.07, 10.9, 10.9, 10.8], "r²SCAN+rVV10": [0.06, 0.06, 11.0, 11.0, 10.9], "optB88-vdW": [0.08, 0.08, 10.7, 10.7, 10.7], "RPBE": [-0.02, 0.0, 11.8, 11.6, 11.4], "log10_prefactor": 11.5}, {"step": "Ni* → Ni(s)", "reaction_energy_eV": {"rev-vdW-DF2": 0.51, "r²SCAN+rVV10": 0.51, "optB88-vdW": 0.49, "RPBE": 0.59}}]}]}, "competing_reactions": {"fastest_steps_of_each_reactant_and_ligand": {"Ni(Me-amd)2*": [{"step": "Ni(Me-amd)2* → Ni(Me-amd)* + Me-amd*", "values": "as above"}, {"step": "Ni(Me-amd)2* → Ni(CH3NC(CH3)NCH2)(Me-amd)* + H*", "rev-vdW-DF2": [-1.02, 1.41, -1.2, 1.2, 2.8], "r²SCAN+rVV10": [-1.19, 1.48, -2.0, 0.5, 2.3], "optB88-vdW": [-1.0, 1.42, -1.4, 1.0, 2.7], "RPBE": [-1.09, 1.4, -1.2, 1.2, 2.9], "bonds_at_the_saddle": "C–H 1.92 Å", "log10_prefactor": 13.5}, {"step": "Ni(Me-amd)2* + H* → Ni(Me-amd)* + HMe-amd*", "rev-vdW-DF2": [-0.93, 1.67, -3.2, -0.1, 2.0], "r²SCAN+rVV10": [-0.96, 1.92, -5.8, -2.3, 0.1], "optB88-vdW": [-0.79, 1.73, -3.8, -0.6, 1.6], "RPBE": [-1.16, 1.53, -1.6, 1.1, 3.1], "bonds_at_the_saddle": "Ni–N 3.06 Å, N–H 1.31 Å", "log10_prefactor": 14.6}, {"step": "Ni(Me-amd)2* → Ni(Me-amd)2(g)", "rev-vdW-DF2": [4.87, 4.87, -28.4, -19.6, -13.4], "r²SCAN+rVV10": [5.34, 5.34, -33.3, -23.7, -16.9], "optB88-vdW": [4.96, 4.96, -29.3, -20.4, -14.1], "RPBE": [2.36, 2.36, -1.6, 2.5, 5.4], "log10_prefactor": 23.3}], "SiH2Cl2*": [{"step": "SiH2Cl2* → SiH2Cl2(g)", "rev-vdW-DF2": [0.4, 0.4, 12.0, 12.5, 12.9], "r²SCAN+rVV10": [0.42, 0.42, 11.8, 12.3, 12.7], "optB88-vdW": [0.49, 0.49, 11.0, 11.7, 12.2], "RPBE": [-0.21, 0.0, 13.0, 13.1, 13.1], "log10_prefactor": 16.0}, {"step": "SiH2Cl2* → SiHCl2* + H*", "rev-vdW-DF2": [-1.27, 0.18, 9.8, 10.1, 10.3], "r²SCAN+rVV10": [-1.47, 0.16, 10.0, 10.3, 10.5], "optB88-vdW": [-1.24, 0.27, 8.9, 9.4, 9.7], "RPBE": [-1.21, 0.28, 8.8, 9.3, 9.6], "bonds_at_the_saddle": "Si–H 1.56 Å", "log10_prefactor": 11.7}, {"step": "SiH2Cl2* → SiH2Cl* + Cl*", "note": "In DFT further bonds parted beyond its top.", "rev-vdW-DF2": [-1.33, 0.32, 8.8, 9.3, 9.7], "r²SCAN+rVV10": [-1.51, 0.27, 9.3, 9.8, 10.1], "optB88-vdW": [-1.31, 0.41, 7.9, 8.6, 9.1], "RPBE": [-1.21, 0.51, 6.8, 7.7, 8.3], "bonds_at_the_saddle": "Si–Cl 2.07 Å", "log10_prefactor": 12.2}], "Me-amd*": [{"step": "Me-amd* → CH3CNCH3* + CH3N*", "rev-vdW-DF2": [-0.45, 0.5, 8.3, 9.1, 9.7], "r²SCAN+rVV10": [-0.49, 0.49, 8.4, 9.2, 9.8], "optB88-vdW": [-0.49, 0.48, 8.6, 9.4, 9.9], "RPBE": [-0.49, 0.65, 6.8, 7.8, 8.6], "bonds_at_the_saddle": "N–C 1.89 Å", "log10_prefactor": 13.6}, {"step": "Me-amd* → CH3NC(CH3)NCH2* + H*", "rev-vdW-DF2": [-0.11, 1.38, 0.0, 2.3, 3.9], "r²SCAN+rVV10": [-0.18, 1.45, -0.8, 1.6, 3.3], "optB88-vdW": [-0.12, 1.37, 0.1, 2.3, 3.9], "RPBE": [-0.03, 1.58, -2.1, 0.5, 2.3], "bonds_at_the_saddle": "C–H 2.92 Å", "log10_prefactor": 14.4}]}, "the_precursor_alone": {"about": "One dose and purge of the precursor on the clean face at 400 °C, in rev-vdW-DF2's simulation.", "gases_given_off_less_taken_up_per_nm2": {"CH3NC(CH3)NCH2(g)": 18000, "Ni(Me-amd)2(g)": -9600, "H2(g)": 9500, "CH3CHNCH3(g)": 620, "HCN(g)": 590, "HMe-amd(g)": 72, "CH2NH(g)": 22}, "left_on_each_nm2": {"Ni*": 7.8, "N*": 3.9, "Ni(CH3NC(CH3)NCH2)*": 0.97, "CCN*": 0.4}, "one_of_its_routes": "Ni(Me-amd)2(g) → Ni(s) + 2 CH3NC(CH3)NCH2(g) + H2(g)", "steps": [{"step": "Ni(Me-amd)2(g) → Ni(Me-amd)2*", "values": "as above"}, {"step": "Ni(Me-amd)2* → Ni(Me-amd)* + Me-amd*", "values": "as above"}, {"step": "Ni(Me-amd)* → Ni(CH3NC(CH3)NCH2)* + H*", "times": "2", "values": "as above"}, {"step": "Ni(CH3NC(CH3)NCH2)* → Ni* + CH3NC(CH3)NCH2*", "times": "2", "values": "as above"}, {"step": "Ni* + Me-amd* → Ni(Me-amd)*", "values": "as above"}, {"step": "CH3NC(CH3)NCH2* → CH3NC(CH3)NCH2(g)", "times": "2", "values": "as above"}, {"step": "2 H* → H2*", "values": "as above"}, {"step": "H2* → H2(g)", "values": "as above"}, {"step": "Ni* → Ni(s)", "values": "as above"}]}, "by_thermodynamics": {"about": "Each reactant's most favourable overall reaction by itself or with the film, whatever its rate, among the calculated solids and this network's gases, by rev-vdW-DF2's free energy at 300 °C.", "Ni(Me-amd)2": {"reaction": "23 NiSi(s) + Ni(Me-amd)2(g) → 12 Ni2Si(s) + Si3N4(s) + 8 SiC(s) + 9 H2(g)", "electronic energy, and free energy at 200, 300 and 400 °C with each gas at 1 bar, in eV": {"rev-vdW-DF2": [-8.22, -13.68, -14.43, -15.18], "r²SCAN+rVV10": [-9.9, -15.35, -16.11, -16.86], "optB88-vdW": [-9.29, -14.75, -15.51, -16.26], "RPBE": [-4.71, -10.17, -10.93, -11.68]}, "agreement": "The functionals agree on the sign at 300 °C, where they differ by up to 5.18 eV, or 36% of its mean size."}, "SiH2Cl2": {"reaction": "1/2 NiSi(s) + SiH2Cl2(g) → 1/2 NiSi2(s) + 1/2 SiCl4(g) + H2(g)", "electronic energy, and free energy at 200, 300 and 400 °C with each gas at 1 bar, in eV": {"rev-vdW-DF2": [-0.1, -0.29, -0.32, -0.35], "r²SCAN+rVV10": [-0.14, -0.33, -0.36, -0.39], "optB88-vdW": [-0.02, -0.21, -0.24, -0.28], "RPBE": [0.04, -0.15, -0.18, -0.21]}, "agreement": "The functionals agree on the sign at 300 °C, where they differ by up to 0.18 eV, or 65% of its mean size."}}, "decomposition_in_the_gas": {"method": "Single points in Gaussian bases in our DFT code, on PBE0-D3(BJ) structures, for the single steps that a search with the learned potential OrbMol-v2 found likeliest. Saddles have transition-state theory's rates, and bonds that break without one a ceiling, from rejoining at every collision. The rates are for 10 Pa of the vapour in 100 Pa of N2, and are forward ones alone, so less is lost where the products rejoin. Surfaces, chains and routes of several steps aren't counted, and can be far faster. Against 5 measured rates of silanes' and aluminium alkyls' eliminations at high pressure, the rates were off by a mean factor of 18.1 in ωB97M-V, 19.8 in PBE0-D3(BJ) and 86.0 in r²SCAN-D4. As free-energy barriers, in ωB97M-V, 8 differences between them of over 0.2 eV (0.68 on average) were 29% off, and 100% had the right sign. So ωB97M-V missed our pass mark (tenfold, with differences under 50% off and 85% right in sign). No transition metal's rate was checked, nor the slowing at low pressure. These rates aren't in the simulation.", "Ni(Me-amd)2": {"fastest_at_400_°C": "Ni(Me-amd)2 → NiH(Me-amd) + CH3NC(CH3)NCH2", "doubts": ["Some of these results are doubtful; see the notes after them."], "log10 of a ceiling on the calculated channels' forward rate per second at 200, 300 and 400 °C": {"ωB97M-V": [-7.4, -2.3, 1.3], "PBE0-D3(BJ)": [-8.8, -3.4, 0.4], "r²SCAN-D4": [-7.5, -3.5, -0.3], "ωB97M(2)": [-10.5, -4.7, -1.8], "CCSD(T)": [-9.3, -5.1, -1.8]}, "notes_on_the_results": {"doubts": ["The fastest channel, Ni(Me-amd)2 → NiH(Me-amd) + CH3NC(CH3)NCH2, needs a change of spin, so its real rate may be lower by many powers of ten.", "ωB97M-V's energy of Ni(Me-amd)2 → NiH(Me-amd) + CH3NC(CH3)NCH2 is 43 kJ/mol below CCSD(T)'s 326 (both electronic), so the main value is unsure.", "The energy of Ni(Me-amd)2 → NiH(Me-amd) + CH3NC(CH3)NCH2 by ωB97M(2) lies 43 kJ/mol outside the other functionals' 283 to 305 (all electronic). Either side may be wrong."]}}, "SiH2Cl2": {"fastest_at_400_°C": "SiH2Cl2 → SiHCl + HCl", "log10 of the calculated channels' forward rate per second at 200, 300 and 400 °C": {"ωB97M-V": [-18.9, -13.3, -9.4], "PBE0-D3(BJ)": [-17.4, -12.1, -8.4], "r²SCAN-D4": [-18.2, -12.7, -8.9], "ωB97M(2)": [-19.7, -14.0, -10.0], "CCSD(T)": [-19.3, -13.6, -9.7]}}}}, "simulated_growth": {"about": "Simulated every 25 °C. Growth is the metal's atoms a nm² in the last cycle, and counts from 0.15. It's unlimited, as in chemical vapour deposition, if it's over 30 or if a dose of the precursor by itself still deposits over a quarter as much after 200 to 1,900 s of it, on the shared steps, which lack any traps or routes that this cycle's add. That deposit may then still be changing, by tenfold or more. What one reactant deposits otherwise is named at about that share, and etching is a net loss of the metal. Such rates assume an endless supply of gas. Self-limited growth needn't be saturated, since the cycle may clear the residues that stop a reactant by itself. A window is where growth is self-limited, the metal's share of the deposit is within 9 at.% of the film's, the precursor doesn't go on depositing with its residues, and no foreign solid is named. One is named only if it's favoured at the end of every dose (in unlimited growth, of the precursor's), among the elements and the incomplete set of compounds, nearly all binary, that were calculated. The face also has to hold over one atom a nm² of each of its foreign elements, even if only in whole ligands, so a solid may be favoured within a window too. Of several, the one that gains most for each of its atoms is named, though another may be more stable. Wherever growth passed those tests as self-limited, up to five cycles were also run with the precursor's dose 100 times as long, and likewise with that of any co-reactant with Al or Zn. The precursor's part of a deposit is its metal, and that co-reactant's is all the rest. Unless that part was then under 4.5 atoms a nm², or under 7.5 times the usual growth, whole runs followed with the dose 10 and 100 times as long, and one that swings gives its mean. A rise from one length to the next is steep if each usual dose's length adds over 0.15 atoms a nm², and over a quarter of the usual growth. Growth doesn't count as self-limited where that part passes 45 atoms a nm² (80 for the precursor on a metal, with a co-reactant of Si or B, or with one of Al or Zn where the precursor alone deposits under 0.15) with or after a steep rise, even if it then levels off. Where the hundredfold dose gave under 45, but over 13.5 and over 22.5 times the usual growth, a dose 1,000 times as long was run too, which counts only if its own rise is steep. All those runs start from the clean face, which a longer dose can poison sooner, so a rise can be missed. The amounts are given up to 400 °C, and not for the further runs. All four functionals put every checked deposition from a halide, a carbonyl or RuO4 too far uphill, by about half of its enthalpy's mean size, so a lack of growth, or etching, may be false even where they agree.", "doubt": "Any metal from the precursor by itself grows at this compound face's rates, though it would soon cover the face, so such growth may be false. As the precursor lands, a ligand already lets go of much of its hold on the metal, so its binding includes that, and its first barriers aren't those of the whole molecule. Whether a search finds such a form is partly chance, and can make similar precursors' binding differ by over 2 eV. The precursor's carbon has no sink in the model's main runs, so any that stays shuts the face, and limits the growth by assumption. A lack of deposition by the precursor alone, or a window's upper end, is therefore no sign that it's stable. In the other limit, if its carbon can also become graphite with no barrier, which may be too easy, the precursor alone first goes on depositing at 150 °C in rev-vdW-DF2. Only bare C atoms and chains become graphite, so any other fragments can jam the face, and delay that by over 100 K. Growth counts as self-limited at 425 °C in r²SCAN+rVV10, though it's unlimited at a lower temperature. Only thresholds tell the two apart, so it may still rise in step with the dose. ", "rev-vdW-DF2": {"outcomes": {"50 to 125 °C": "no growth of NiSi, with solid C favoured", "150 to 450 °C": "unlimited growth, off the film's composition, with solid C favoured", "475 to 650 °C": "unlimited growth, off the film's composition, with solid C favoured; the precursor by itself deposits more if its residues can form Ni3C (which is unstable to its elements at 300 °C, and so stands for an impure film)"}, "°C": [100, 150, 200, 250, 300, 350, 400], "Ni in a cycle": [0, 0.76, 3.9, 54, 260, 590, 2200], "Si in a cycle": [0, 0, 0, 0, 0, 0, 0.0056], "Ni from the precursor alone, with no sink for its carbon": [0, 0.31, 4.5, 52, 360, 820, 15], "the same if its residues can form solids": [0, 0.31, 4.5, 51, 350, 790, 50], "Ni from the precursor alone, if its residues can form solids, and its carbon graphite, with no barrier": [0, 0.31, 4.5, 51, 410, 2300, 8700], "still_changing_in_the_last_cycle": "125 and 300 to 375 °C", "C left in broken ligands by its first dose": [18, 17, 8.3, 21, 11, 8.9, 4.7], "at_125_°C_where_the_cycles_give_no_growth": {"left_on_each_nm2": {"Ni*": 7.8, "SiN(C(CH3)(NCH3))(CH3)*": 2.8, "H*": 2.6, "Ni(Me-amd)*": 2.6}, "most_limiting_step": "Ni(Me-amd)* → Ni(CH3NC(CH3)NCH2)* + H*, in the dose and purge of SiH2Cl2. Its barrier on the bare face is 1.35 eV. Made ten times faster both ways, it raises the growth a few cycles later from 0.12 to 0.87, the most of 8 tried that pile up no residue. Over the last 20 of 200 more cycles the mean growth is 0.92 with that haste, and 0.13 without."}}, "r²SCAN+rVV10": {"outcomes": {"50 to 75 °C": "no growth of NiSi, with solid Si3N4 favoured", "100 to 125 °C": "no growth of NiSi, with solid C favoured", "150 to 400 °C": "unlimited growth, off the film's composition, with solid C favoured", "425 °C": "self-limited growth, off the film's composition, with solid C favoured", "450 to 475 °C": "no growth of NiSi, with solid C favoured", "500 to 525 °C": "unlimited growth, off the film's composition, with solid C favoured", "550 °C": "unlimited growth, off the film's composition, with solid C favoured; the precursor by itself deposits more if its residues can form Ni3C (which is unstable to its elements at 300 °C, and so stands for an impure film)", "575 °C": "unlimited growth, off the film's composition, with solid C favoured", "600 to 650 °C": "unlimited growth, off the film's composition, with solid C favoured; the precursor by itself deposits more if its residues can form Ni3C (which is unstable to its elements at 300 °C, and so stands for an impure film)"}, "°C": [100, 150, 200, 250, 300, 350, 400], "Ni in a cycle": [0, 0.75, 6.6, 92, 280, 83, 130], "Si in a cycle": [0, 0, 0.018, 0, 0, 0, 0], "Ni from the precursor alone, with no sink for its carbon": [0, 0.82, 8.7, 62, 400, 130, 1.5], "the same if its residues can form solids": [0, 0.82, 8.7, 62, 400, 100, 4.7], "Ni from the precursor alone, if its residues can form solids, and its carbon graphite, with no barrier": [0, 0.82, 8.7, 63, 440, 1200, 3000], "still_changing_in_the_last_cycle": "150 and 300 to 450 °C", "C left in broken ligands by its first dose": [19, 18, 19, 19, 18, 11, 7.9], "at_125_°C_where_the_cycles_give_no_growth": {"left_on_each_nm2": {"Ni*": 7.8, "CH2N*": 6.5, "SiN(C(CH3)(NCH3))(CH3)*": 2.8, "H*": 2.7}, "most_limiting_step": "Ni(Me-amd)* → Ni(CH3NC(CH3)NCH2)* + H*, in the dose and purge of SiH2Cl2. Its barrier on the bare face is 1.31 eV. Made ten times faster both ways, it raises the growth a few cycles later from 0.091 to 0.44, the most of 6 tried that pile up no residue. Over the last 20 of 200 more cycles the mean growth is 1.7 with that haste, and 0.13 without."}}, "optB88-vdW": {"outcomes": {"50 to 150 °C": "no growth of NiSi, with solid C favoured", "175 °C": "unlimited growth, off the film's composition, with solid C favoured", "200 to 225 °C": "unlimited growth, off the film's composition, with solid C favoured; the precursor by itself deposits more if its residues can form Ni3C (which is unstable to its elements at 300 °C, and so stands for an impure film)", "250 °C": "unlimited growth, off the film's composition, with solid C favoured", "275 °C": "unlimited growth, off the film's composition, with solid C favoured; the precursor by itself deposits more if its residues can form Ni3C (which is unstable to its elements at 300 °C, and so stands for an impure film)", "300 to 375 °C": "unlimited growth, off the film's composition, with solid C favoured", "400 to 650 °C": "unlimited growth, off the film's composition, with solid C favoured; the precursor by itself deposits more if its residues can form Ni3C (which is unstable to its elements at 300 °C, and so stands for an impure film)"}, "°C": [100, 150, 200, 250, 300, 350, 400], "Ni in a cycle": [0, 0.14, 0.61, 0.45, 1.7, 20, 820], "Si in a cycle": [0, 0, 0, 0, 0, 0, 0], "Ni from the precursor alone, with no sink for its carbon": [0, 0.058, 0.71, 2.7, 1.7, 14, 150], "the same if its residues can form solids": [0, 0.058, 1.2, 2.4, 1.7, 13, 480], "Ni from the precursor alone, if its residues can form solids, and its carbon graphite, with no barrier": [0, 0.058, 1.2, 3.7, 45, 370, 1800], "still_changing_in_the_last_cycle": "200 to 275 and 325 to 350 °C", "C left in broken ligands by its first dose": [18, 18, 12, 5.7, 3.7, 2.3, 0.9], "at_150_°C_where_the_cycles_give_no_growth": {"left_on_each_nm2": {"Ni*": 6.9, "SiN(C(CH3)(NCH3))(CH3)*": 2.8, "H*": 2.6, "Ni(Me-amd)*": 1.7}, "most_limiting_step": "Ni(Me-amd)* → Ni(CH3NC(CH3)NCH2)* + H*, in the dose and purge of SiH2Cl2. Its barrier on the bare face is 1.43 eV. Made ten times faster both ways, it raises the growth a few cycles later from 0.13 to 0.6, the most of 12 tried that pile up no residue. Over the last 20 of 200 more cycles the mean growth is 0.48 with that haste, and 0.12 without."}}, "RPBE": {"outcomes": {"50 to 75 °C": "no growth of NiSi, with solid Si3N4 favoured", "100 °C": "no growth of NiSi, with solid C favoured", "125 °C": "no growth of NiSi, with solid Si3N4 favoured", "150 to 225 °C": "no growth of NiSi, with solid C favoured", "250 to 650 °C": "unlimited growth, off the film's composition, with solid C favoured"}, "°C": [100, 150, 200, 250, 300, 350, 400], "Ni in a cycle": [0, 0, 0.038, 0.44, 5.4, 87, 980], "Si in a cycle": [0, 0, 0, 0, 0.0067, 0.009, 0], "Ni from the precursor alone, with no sink for its carbon": [0.015, 0.015, 0.037, 0.45, 5.4, 87, 980], "Ni from the precursor alone, if its residues can form solids, and its carbon graphite, with no barrier": [0.015, 0.015, 0.037, 0.44, 5.4, 87, 980], "still_changing_in_the_last_cycle": "100 and 175 °C", "earlier_cycles_that_did_grow_where_the_last_doesn't,_if_ten_or_more": {"150 °C": 16, "225 °C": 12}, "C left in broken ligands by its first dose": [13, 7.0, 0.88, 1.7, 11, 7.1, 1.9], "at_225_°C_where_the_cycles_give_no_growth": {"left_on_each_nm2": {"Ni*": 7.8, "Ni(CH3NC(CH3)NCH2)*": 2.8, "NiCl*": 0.76, "H*": 0.2}, "most_limiting_step": "Ni(CH3NC(CH3)NCH2)* → Ni* + CH3NC(CH3)NCH2*, in the dose and purge of Ni(Me-amd)2. Its barrier on the bare face is 1.14 eV. Made ten times faster both ways, it raises the growth a few cycles later from 0.14 to 0.27, the most of 6 tried that pile up no residue. Over the last 20 of 200 more cycles the mean growth is 0.27 with that haste, and 0.14 without. It makes a bare adatom, which real growth may not need."}}, "rev-vdW-DF2, if every adsorbate crowds every other": {"50 to 125 °C": "no growth of NiSi, with solid Si3N4 favoured", "150 °C": "no growth of NiSi, with solid C favoured", "175 °C": "no growth of NiSi, with solid Si3N4 favoured", "200 °C": "no growth of NiSi, with solid C favoured", "225 °C": "growth, off the film's composition, with solid C favoured; the deposit rises steeply with a longer dose of Ni(Me-amd)2, to several layers", "250 to 650 °C": "unlimited growth, off the film's composition, with solid C favoured"}, "rev-vdW-DF2, if a metal atom can join or leave the film with one halogen, as at a kink": {"50 to 125 °C": "no growth of NiSi, with solid C favoured", "150 to 450 °C": "unlimited growth, off the film's composition, with solid C favoured", "475 to 650 °C": "unlimited growth, off the film's composition, with solid C favoured; the precursor by itself deposits more if its residues can form Ni3C (which is unstable to its elements at 300 °C, and so stands for an impure film)"}}, "one_simulated_cycle": {"about": "Cycle 100 of rev-vdW-DF2's simulation at 150 °C, on each nm². Only the largest amounts are given.", "doses": [{"dose": "Ni(Me-amd)2", "gases_given_off_less_taken_up": {"CH3NC(CH3)NCH2(g)": 1.4, "Ni(Me-amd)2(g)": -0.76, "H2(g)": 0.29}, "left_after_its_purge": {"Ni*": 7.8, "SiN(C(CH3)(NCH3))(CH3)*": 2.7, "H*": 2.6, "Ni(Me-amd)*": 2.5, "Ni(CH3NC(CH3)NCH2)*": 0.38, "CH2*": 0.2}, "change_in_solids": {"Ni(s)": 0.69}}, {"dose": "SiH2Cl2", "gases_given_off_less_taken_up": {"H2(g)": 0.47, "CH3NC(CH3)NCH2(g)": 0.067}, "left_after_its_purge": {"Ni*": 7.8, "SiN(C(CH3)(NCH3))(CH3)*": 2.7, "H*": 2.6, "Ni(Me-amd)*": 1.6, "Ni(CH3NC(CH3)NCH2)*": 1.2, "CH2*": 0.2}, "change_in_solids": {"Ni(s)": 0.068}}]}, "simulated_window_up_to_400_°C": {"rev-vdW-DF2": "none", "r²SCAN+rVV10": "none", "optB88-vdW": "none", "RPBE": "none", "agreement": "No functional has one.", "rev-vdW-DF2, if every adsorbate crowds every other": "none", "rev-vdW-DF2, if a metal atom can join or leave the film with one halogen, as at a kink": "none"}}